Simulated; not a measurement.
{"step": "Rh(CH3)(PF3)2* + H* → Rh(PF3)2* + CH4*", "face": "Rh(111)", "about": "Part of a network of reactions for the thermal atomic layer deposition of Rh on itself. The slab was cut from the crystal at rev-vdW-DF2's lattice (a = 3.811 Å), and is 6.6 Å thick, with its lowest 50% of atoms held. In rev-vdW-DF2's tests of this slab with Cl, CO and an adatom, a finer k-mesh than the energies' moved an energy of adsorption by up to 0.01 eV (0.6%), a wider cell (where the site was the same) by 0.04 eV (2.1%), and more held layers by 0.06 eV (3.0%), where the percentages are of those energies' mean size. The clean slab has no moment in rev-vdW-DF2, but r²SCAN+rVV10 has a magnetic state that is 3 meV an atom lower, which isn't used.", "method": "Plane-wave PAW DFT in our DFT code. rev-vdW-DF2 made the structures and vibrations, from starts that learned potentials proposed, and r²SCAN+rVV10, optB88-vdW and RPBE are single points on those structures. optB88-vdW is close kin to rev-vdW-DF2, so their agreement shows little, and RPBE has no dispersion, so it binds large fragments too weakly. A star marks what is adsorbed. Each fragment is alone in its cell on a clean face, where a film that grows is crowded and rough. Energies are electronic, with no zero-point energy unless they say so. The slab is Rh100, with its lowest 50 atoms held, in a cell of 1.57 nm² by 25 Å, with a dipole correction. Its k-mesh is 2×2 shifted for structures and 3×3 for energies, which are extrapolated from a Gaussian smearing of 0.2 eV. Each energy had a search for lower electronic states. rev-vdW-DF2's also tested for a magnet, and the other methods have spin only where it found one. Wavenumbers are with the slab held still, so by the reduced mass the stretch of a bond to one of its atoms is too low, by up to about half where that atom is much the lighter. Reactants and products are each at their lowest found, and apart, from runs that aren't among those timed here. Atoms count as bonded within 1.22 times the sum of their covalent radii plus 0.1 Å, and hollows of different stacking aren't told apart.", "search": "The learned potential PET-MAD began 18 scans and 40 guesses with the bonds half made, and refined the lowest, which it also tried at 24 other places. Another learned potential climbed from 32 copies of the lowest tops. DFT tried 4 of the lowest paths, and a lower one may exist. Moves between sites and conformers are taken to be faster than the step. One calculator jumped between all these structures, which is the likely cause of any warning on its trajectory's energy.", "known_errors": ["Against 15 barriers of small molecules on Ru, Rh, Ir and NiAl, derived from measurements (three are those of functionals that match molecular beams, one of them RPBE), the mean absolute error was 0.41 eV (46% of the mean size) in rev-vdW-DF2, 0.50 (55%) in r²SCAN+rVV10, 0.35 (39%) in optB88-vdW and 0.16 (18%) in RPBE. On average rev-vdW-DF2 put the 7 from the gas 0.56 eV (77%) too low, the 5 splittings on the surface 0.29 eV (31%) too low and the 3 recombinations 0.28 eV (22%) too high. In rev-vdW-DF2, 29 differences between them of over 0.2 eV (0.87 on average) were 58% off, and 86% had the right sign. So rev-vdW-DF2 missed our pass mark (0.2 eV and 25%, with differences under 50% off and 85% right in sign). RPBE met it. Trends between faces are barely tested. No measured case had a halogen, a precursor or a large ligand, or was on Mo or a silicide.", "In all 26 whole reactions that were checked against tabulated enthalpies (of metal halides, carbonyls and RuO₄), all four methods put the way from the gaseous precursor to the film too far uphill, by a mean 1.6 to 1.9 eV a molecule (47% to 57% of the mean size). Their spread doesn't show this error, and how it's shared among the steps is unknown.", "A random 162 steps were searched again on PET-MAD alone, about three times as hard and from another seed. In rev-vdW-DF2 its top was over 0.1 eV lower (about 14% of a typical barrier) in 24, and that much higher in 11. Only 10 of the lower ones were converged saddles that lead to the products, and those were at most 0.5 eV lower.", "As a test of the program alone, VASP made r²SCAN+rVV10 single points on the same structures for 1099 steps of smaller fragments without spin. Its barriers differed from our DFT code's by a mean 0.004 eV (0.6% of their mean size), and by at most 0.03."], "outcome": "The top is a saddle that was converged on DFT's forces, with a negative curvature along its mode. DFT relaxations from its two sides gave the structures before and after it. Those could stop at 0.05 eV/Å, so either may be a shelf and no true minimum.", "top_above_the_reactants_eV": {"rev-vdW-DF2": 0.63, "r²SCAN+rVV10": 0.74, "optB88-vdW": 0.64, "RPBE": 0.58, "range": "0.16 eV, 25% of their mean size (0.11 eV without RPBE)"}, "reaction_energy_eV": {"rev-vdW-DF2": -0.02, "r²SCAN+rVV10": 0.2, "optB88-vdW": -0.12, "RPBE": -0.56, "range": "0.76 eV, 338% of their mean size (0.32 eV without RPBE)", "signs": "differ"}, "rates": {"about": "By transition-state theory, at kT/h over the highest in free energy of the top and the two sides, with no tunnelling, diffusion or count of equivalent paths. Where two fragments meet, a constant is per site, and is to be multiplied by both coverages. The adsorbate's atoms vibrate harmonically on a rigid slab, with imaginary modes and those under 50 cm⁻¹ raised to that, which understates the entropy of what is loosely bound.", "°C": [200, 300, 400], "forward": {"rev-vdW-DF2_zero_point_change_to_the_top_eV": -0.03, "rev-vdW-DF2_prefactor_over_the_top_at_300_°C_per_s": "1.2e+13", "log10_rate_constant_per_s": {"rev-vdW-DF2": [6.6, 7.8, 8.6], "r²SCAN+rVV10": [5.4, 6.8, 7.8], "optB88-vdW": [6.5, 7.7, 8.5], "RPBE": [7.1, 8.2, 9.0], "range": [1.7, 1.4, 1.2], "range_without_RPBE": [1.2, 1.0, 0.8]}}, "backward": {"rev-vdW-DF2_zero_point_change_to_the_top_eV": -0.13, "rev-vdW-DF2_prefactor_over_the_top_at_300_°C_per_s": "1.7e+10", "log10_rate_constant_per_s": {"rev-vdW-DF2": [4.8, 5.7, 6.4], "r²SCAN+rVV10": [5.9, 6.7, 7.2], "optB88-vdW": [3.6, 4.7, 5.5], "RPBE": [-0.5, 1.3, 2.6], "range": [6.4, 5.4, 4.6], "range_without_RPBE": [2.3, 2.0, 1.7]}}}, "in_rev-vdW-DF2": {"apart": {"Rh(CH3)(PF3)2*": "Rh to 3 Rh; P to 1 Rh", "H*": "H to 3 Rh", "Rh(PF3)2*": "Rh to 3 Rh", "CH4*": "no bond to the slab"}, "along_the_path": {"before": {"eV_against_the_top_on_the_structures_mesh": -0.61, "parting_Rh1–C2_Å": 2.08, "forming_C2–H14_Å": 2.53, "bonded": "Rh to 3 Rh; P to 1 Rh; H to 1 Rh"}, "top": {"eV_against_the_top_on_the_structures_mesh": 0.0, "parting_Rh1–C2_Å": 2.23, "forming_C2–H14_Å": 1.52, "bonded": "Rh to 3 Rh; P to 1 Rh; H to 1 Rh"}, "after": {"eV_against_the_top_on_the_structures_mesh": -0.67, "parting_Rh1–C2_Å": 2.98, "forming_C2–H14_Å": 1.12, "bonded": "Rh to 3 Rh; P to 1 Rh"}}, "at_the_top": {"bonds_to_the_slab_Å": {"Rh1–Rh(s)": [2.53, 2.64, 2.83], "P11–Rh(s)": [2.2], "H14–Rh(s)": [1.92]}, "own_bonds_Å": {"Rh1–C2": 2.23, "Rh1–P7": 2.19, "F6–P7": 1.58, "P7–F8": 1.58, "P7–F9": 1.58, "Rh1–P11": 2.5, "F10–P11": 1.63, "P11–F12": 1.6, "P11–F13": 1.59, "Rh1–H14": 1.75}, "bader_charge_e": -0.0, "bader_charges_e": {"Rh1": 0.07, "C2": -0.19, "F6": -0.8, "P7": 2.42, "F8": -0.8, "F9": -0.79, "F10": -0.8, "P11": 2.3, "F12": -0.79, "F13": -0.8}, "work_function_eV": {"clean": 5.42, "with_it": 5.37}, "d_band_centre_of_the_bonded_atoms_when_clean_eV": -1.77, "largest_move_of_a_slab_atom_Å": 0.25, "wavenumbers_cm-1": "962i 24 34 37 45 57 68 73 81 110 129 158 164 186 190 200 204 214 258 308 344 353 374 378 426 481 491 656 751 785 788 803 820 823 859 1162 1322 1402 1544 2939 3015 3065", "structure_Å": "Rh1 0.00 0.00 2.17; C2 1.23 -1.53 3.22; H3 2.26 -1.87 3.00; H4 1.25 -0.96 4.16; H5 0.58 -2.41 3.28; F6 -3.08 0.58 3.29; P7 -1.75 -0.25 3.46; F8 -2.40 -1.69 3.47; F9 -1.59 -0.08 5.02; F10 0.87 4.00 2.55; P11 0.33 2.47 2.41; F12 1.42 1.96 3.47; F13 -0.91 2.74 3.37; H14 1.47 -0.90 1.87; Rh(s) -1.26 -0.29 -0.01; Rh(s) 1.54 -0.30 0.04; Rh(s) 0.15 2.08 0.25"}}, "notes": ["Whatever has over nine atoms other than H is in a wider cell than the rest. Each energy is taken against its own cell's clean slab."], "run_times": ["a search for a fragment's poses with the learned potential PET-MAD (113 atoms): 1,550 s on 16 vCPUs (Intel Xeon).", "a search for a step's saddles with the learned potential PET-MAD (114 atoms): 2,683 s on 16 vCPUs (AMD EPYC).", "rev-vdW-DF2 search for a saddle and its ends in our DFT code, with the learned potential PET-MAD choosing the steps, 2 runs (114 atoms): 3,978 to 4,063 s each on 16 vCPUs (Intel Xeon).", "rev-vdW-DF2 relaxation of a slab in our DFT code (100 atoms): 59 s on 16 vCPUs (AMD EPYC).", "rev-vdW-DF2 single point on a slab in our DFT code, with a search for lower electronic states, 3 runs (100 to 114 atoms): 37 to 1,676 s each on 16 vCPUs (AMD EPYC, Intel Xeon).", "r²SCAN+rVV10 single point on a slab in our DFT code, with a search for lower electronic states, 2 runs (100 to 114 atoms): 352 to 698 s each on 16 vCPUs (AMD EPYC, Intel Xeon).", "optB88-vdW single point on a slab in our DFT code, with a search for lower electronic states, 2 runs (100 to 114 atoms): 75 to 124 s each on 16 vCPUs (AMD EPYC).", "RPBE single point on a slab in our DFT code, with a search for lower electronic states, 2 runs (100 to 114 atoms): 57 to 108 s each on 16 vCPUs (AMD EPYC).", "searches for saddles and their ends with a learned potential, and not DFT (114 atoms): 23 s on one shared H100.", "rev-vdW-DF2 force constants of an adsorbate by finite differences in our DFT code, 3 runs (114 atoms): 1,058 to 7,503 s each on 16 vCPUs (AMD EPYC, Intel Xeon)."]}